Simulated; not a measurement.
{"formula": "C13H13ClN4O7", "space_group": "P-1", "property": "Bader charges", "method": {"name": "r²SCAN+rVV10, with Bader's analysis of the density", "program": "our DFT code", "known_error": "In our tests on over 100 crystals, our DFT code's and VASP's mean charges of an element differed by 0.01 e in the median, and by about 0.3 e at most, in perchlorates, where our DFT code's match a calculation with all the electrons."}, "notes": ["Sites are numbered by element in the order of the structure's list, and are given only where an element's atoms differ by 0.05 e or more.", "A Bader charge is not an oxidation state: in a salt it's usually smaller, and in an alloy it also counts how the atoms share the space.", "Our own script averages the atoms' charges, and gives any maximum of the density on a bond between two like atoms of a non-metal or metalloid to those atoms.", "The remaining notes are on the crystal's structure and ground state.", "In a crystal of molecules, the gap in r²SCAN+rVV10 was typically 35 to 45% narrower than by G₀W₀ in our tests."], "values": {"mean_charges_e": {"C": 0.33, "H": 0.2, "O": -0.93, "N": -0.91, "Cl": 3.29}, "charges_of_unlike_sites_e": {"C1": 0.01, "C2": 0.26, "C3": 0.01, "C4": 0.02, "C5": 0.4, "C6": -0.01, "C7": 0.43, "C8": 0.06, "C9": 0.01, "C10": 0.49, "C11": 0.05, "C12": 0.51, "C13": 2.01, "H1": 0.11, "H2": 0.11, "H3": 0.09, "H4": 0.12, "H5": 0.07, "H6": 0.12, "H7": 0.49, "H8": 0.09, "H9": 0.17, "H10": 0.1, "H11": 0.52, "H12": 0.16, "H13": 0.49, "O1": -1.05, "O2": -1.05, "O3": -1.06, "O4": -0.52, "O5": -0.52, "O6": -1.04, "O7": -1.28, "N1": 0.32, "N2": -1.29, "N3": -1.34, "N4": -1.34}, "mean_basin_volumes_Å3": {"C": 9.4, "H": 5.1, "O": 16.8, "N": 11.6, "Cl": 5.4}}, "structure": {"cell": {"a": 8.144, "b": 10.171, "c": 10.822, "alpha": 114.82, "beta": 107.83, "gamma": 97.96}, "sites": [["C", "2i", 0.0092, 0.3435, 0.34], ["C", "2i", 0.0448, 0.593, 0.7513], ["C", "2i", 0.062, 0.546, 0.2802], ["C", "2i", 0.1717, 0.4172, 0.4633], ["C", "2i", 0.2081, 0.3004, 0.0403], ["C", "2i", 0.2236, 0.6205, 0.4041], ["C", "2i", 0.2819, 0.557, 0.4968], ["C", "2i", 0.2766, 0.2266, 0.9215], ["C", "2i", 0.2979, 0.083, 0.882], ["C", "2i", 0.3233, 0.3014, 0.8507], ["C", "2i", 0.3615, 0.0174, 0.7728], ["C", "2i", 0.4035, 0.0959, 0.7037], ["C", "2i", 0.4714, 0.3912, 0.27], ["H", "2i", 0.0192, 0.5951, 0.2091], ["H", "2i", 0.0741, 0.765, 0.6866], ["H", "2i", 0.0646, 0.2398, -0.0016], ["H", "2i", 0.2135, 0.3669, 0.5328], ["H", "2i", 0.2215, 0.4185, 0.0673], ["H", "2i", 0.2662, 0.0223, 0.9377], ["H", "2i", 0.246, 0.2096, 0.1884], ["H", "2i", 0.3064, 0.7293, 0.43], ["H", "2i", 0.3174, 0.4151, 0.8765], ["H", "2i", 0.3797, 0.9063, 0.7424], ["H", "2i", 0.4191, 0.2971, 0.6988], ["H", "2i", 0.4546, 0.054, 0.6184], ["H", "2i", 0.5221, 0.7275, 0.6156], ["O", "2i", 0.0767, 0.0646, 0.4052], ["O", "2i", 0.1267, 0.0329, 0.1905], ["O", "2i", 0.191, 0.8673, 0.2874], ["O", "2i", 0.2503, 0.6266, 0.9713], ["O", "2i", 0.3145, 0.7867, 0.8968], ["O", "2i", 0.3761, 0.1248, 0.4208], ["O", "2i", 0.4544, 0.505, 0.7444], ["N", "2i", 0.2134, 0.6734, 0.8809], ["N", "2i", 0.3033, 0.2942, 0.1737], ["N", "2i", 0.3832, 0.2343, 0.7447], ["N", "2i", 0.4486, 0.6377, 0.6155], ["Cl", "2i", 0.1896, 0.0208, 0.3257]], "relaxed_in": "r²SCAN+rVV10", "starting_structure": "a measured one from the Crystallography Open Database"}, "ground_state": {"method": "r²SCAN+rVV10", "program": "our DFT code", "energy_above_hull_meV_per_atom": 486, "magnetic_order": "none"}, "notes_on_the_results": {"notes": ["The basins leave out 3% of the cell, where the density is under 0.001 electrons per bohr³.", "The remaining notes are on the crystal's structure and ground state.", "Its volume ends 7% smaller than in the measured structure from which it began. The calculation leaves out thermal and zero-point expansion."]}, "run_times": {"this_property": ["Our DFT code, r²SCAN+rVV10 single point with Bader charges (76 atoms, 72 k-points): 50 s on 16 vCPUs (AMD EPYC)."]}}